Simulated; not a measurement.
{"fragment": "CoCp(CO)", "formula": "CoC6H5O", "abbreviations": {"Cp": "cyclopentadienyl, C5H5"}, "face": "CoSi₂(111)", "about": "Part of a network of reactions for the thermal atomic layer deposition of CoSi2 on itself. The slab was cut from the crystal at rev-vdW-DF2's lattice (a = 5.349 Å), and is 10.7 Å thick, with its lowest 50% of atoms held and Si outermost. In rev-vdW-DF2 it had the lowest surface energy of 18 endings of 9 low-index faces that aren't polar, each in its smallest cell, at chemical potentials midway between those of the film's equilibria with its two neighbouring solids. In rev-vdW-DF2's tests of this slab with Cl, CO and an adatom, a finer k-mesh than the energies' moved an energy of adsorption by up to 0.02 eV (1.6%), a wider cell (where the site was the same) by 0.01 eV (1.2%), and more held layers by 0.09 eV (7.5%), where the percentages are of those energies' mean size.", "method": "Plane-wave PAW DFT. rev-vdW-DF2 made the structures and vibrations, from starts that learned potentials proposed, and r²SCAN+rVV10, optB88-vdW and RPBE are single points on those structures. optB88-vdW is close kin to rev-vdW-DF2, so their agreement shows little, and RPBE has no dispersion, so it binds large fragments too weakly. A star marks what is adsorbed. Each fragment is alone in its cell on a clean face, where a film that grows is crowded and rough. Energies are electronic, with no zero-point energy unless they say so. The slab is Co36Si72, with its lowest 54 atoms held, in a cell of 1.12 nm² by 27.5 Å, with a dipole correction. Its k-mesh is 2×2 shifted for structures and 3×3 shifted for energies, which are extrapolated from a Gaussian smearing of 0.2 eV. Each energy had a search for lower electronic states. rev-vdW-DF2's also tested for a magnet, and the other methods have spin only where it found one. Free molecules and solids were relaxed in rev-vdW-DF2 too, in cells and meshes of their own, and each method has one cutoff for them and the slab. Atoms count as bonded within 1.22 times the sum of their covalent radii plus 0.1 Å, and hollows of different stacking aren't told apart. Wavenumbers are with the slab held still, so by the reduced mass the stretch of a bond to one of its atoms is too low, by up to about half where that atom is much the lighter.", "search": "The learned potential PET-MAD relaxed 112 starts, which were made by docking it at random sites. It then tried 96 changes to the lowest. Another learned potential relaxed 144 more starts. DFT relaxed 2 of the proposed structures.", "known_errors": ["Against 9 binding energies of H, O and small molecules on Ru, Rh and Ir, derived from measurements, the mean absolute error was 0.33 eV (29% of the mean size) in rev-vdW-DF2, 0.49 (43%) in r²SCAN+rVV10, 0.33 (29%) in optB88-vdW and 0.29 (25%) in RPBE. In rev-vdW-DF2, all of them were too strong. RPBE's error is mostly that of NH₃ and two alkanes, which it binds too weakly or not at all. In rev-vdW-DF2, 7 differences between them of over 0.2 eV (0.61 on average) were 25% off, and 100% had the right sign. So rev-vdW-DF2 missed our pass mark (0.2 eV and 25%, with differences under 50% off and 85% right in sign). Trends between faces are barely tested. No measured case had a halogen, a precursor or a large ligand, or was on Mo or a compound.", "In all 26 whole reactions that were checked against tabulated enthalpies (of metal halides, carbonyls and RuO₄), all four methods put the way from the gaseous precursor to the film too far uphill, by a mean 1.6 to 1.9 eV a molecule (47% to 57% of the mean size). Their spread doesn't show this error, and how it's shared among the steps is unknown.", "A random 75 early fragments were searched again, about three times as hard and from another seed. In rev-vdW-DF2 that found a state over 0.1 eV lower (3% of a mean formation energy) in 6 of them, by at most 0.8 eV. The larger ones among them had had about 50 to 65 starts on PET-MAD, where later ones have 112."], "first_starts_that_became_something_else_on_PET-MAD": {"Co(Cp)* + CO*": 3, "Co(cyclo[CCHCHCHCH])(CO)* + H*": 2, "CoH(cyclo[CCHCHCHCH])(CO)*": 1}, "formation_energy_eV": {"reaction": "Co(solid) + 6 CH4(g) + H2O(g) → CoCp(CO)* + 10.5 H2(g)", "rev-vdW-DF2": 6.21, "r²SCAN+rVV10": 7.22, "optB88-vdW": 6.2, "RPBE": 8.05, "range": "1.85 eV, 27% of their mean size (1.02 eV without RPBE)", "signs": "agree"}, "in_rev-vdW-DF2": {"bonded": "Co to 3 Co and 4 Si; C to 1 Si; C to 1 Co", "bonds_to_the_slab_Å": {"Co1–Si(s)": [2.3, 2.31, 2.35, 2.47], "Co1–Co(s)": [2.44, 2.65, 2.67], "C8–Si(s)": [2.02], "C12–Co(s)": [1.94]}, "own_bonds_Å": {"Co1–C4": 2.36, "C2–C4": 1.44, "Co1–C6": 2.14, "C4–C6": 1.41, "C6–C8": 1.5, "C2–C10": 1.37, "C8–C10": 1.46, "Co1–C12": 1.89, "C12–O13": 1.19}, "bader_charge_e": -0.91, "bader_charges_e": {"Co1": 0.05, "C2": -0.03, "C4": -0.07, "C6": -0.13, "C8": -0.48, "C10": -0.04, "C12": 0.62, "O13": -1.1}, "work_function_eV": {"clean": 5.15, "with_it": 4.87}, "d_band_centre_of_the_bonded_atoms_when_clean_eV": -1.26, "largest_move_of_a_slab_atom_Å": 0.23, "wavenumbers_cm-1": "69 72 86 120 142 162 198 208 249 263 339 373 415 423 567 609 748 758 783 808 859 863 899 940 981 1035 1061 1091 1224 1264 1363 1373 1488 1746 3028 3107 3112 3125 3143", "poses_and_their_eV_above_it_on_the_structures_mesh": [["Co to 3 Co and 4 Si; C to 1 Si; C to 1 Co", 0.0], ["Co to 3 Co and 4 Si; C to 1 Si", 0.05]], "structure_Å": "Co1 0.00 0.00 0.80; C2 -1.79 -1.61 3.03; H3 -2.82 -1.43 3.32; C4 -0.77 -0.59 2.95; H5 -0.86 0.41 3.37; C6 0.44 -1.19 2.53; H7 1.44 -0.83 2.75; C8 0.13 -2.62 2.22; H9 0.89 -3.39 2.42; C10 -1.25 -2.81 2.66; H11 -1.79 -3.76 2.58; C12 0.17 1.78 1.42; O13 0.28 2.35 2.45; Si(s) 0.03 -0.09 -1.51; Co(s) -1.81 -1.24 -0.68; Co(s) 0.04 2.07 -0.50; Co(s) 1.87 -1.23 -0.67; Si(s) -2.00 0.89 0.09; Si(s) 0.02 -2.40 0.22; Si(s) 2.05 0.90 0.07"}, "run_times": ["a search for a fragment's poses with the learned potential PET-MAD (121 atoms): 1,431 s on 16 vCPUs (AMD EPYC).", "relaxations with a learned potential, and not DFT (121 atoms): 28 s on one shared H100.", "rev-vdW-DF2 relaxation of a slab, 3 runs (108 to 121 atoms): 32 to 327 s each on 16 vCPUs (AMD EPYC).", "rev-vdW-DF2 single point on a slab, with a search for lower electronic states, 4 runs (108 to 121 atoms): 19 to 444 s each on 16 vCPUs (AMD EPYC).", "r²SCAN+rVV10 single point on a slab, with a search for lower electronic states, 2 runs (108 to 121 atoms): 115 to 213 s each on 16 vCPUs (AMD EPYC).", "optB88-vdW single point on a slab, with a search for lower electronic states, 2 runs (108 to 121 atoms): 45 to 76 s each on 16 vCPUs (AMD EPYC).", "RPBE single point on a slab, with a search for lower electronic states, 2 runs (108 to 121 atoms): 34 to 61 s each on 16 vCPUs (AMD EPYC).", "rev-vdW-DF2 force constants of an adsorbate by finite differences in the DFT code, 3 runs (121 atoms): 482 to 768 s each on 16 vCPUs (AMD EPYC)."]}